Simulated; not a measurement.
{"formula": "Na2Sn(PO4)2", "space_group": "P-3", "property": "refractive index and optical absorption", "method": {"name": "r²SCAN by independent particles, moved to HSE06's gap, without excitons, local fields, phonons or spin–orbit coupling", "program": "dft", "known_error": "In our tests on 54 crystals with direct gaps over 1.2 eV, it missed the refractive index measured below the gap by 3% on average, while Abbe numbers were about a quarter too high, and absorption near the edge was often only half the measured."}, "notes": ["Coordinates of k are in the reciprocal axes of the conventional cell.", "The remaining notes are on the crystal's structure and ground state.", "The gap in r²SCAN is typically 20 to 30% too narrow, by our tests."], "structure": {"cell": {"a": 4.872, "c": 8.428}, "sites": [["Na", "2d", "1/3", "2/3", 0.3518], ["Sn", "1a", 0, 0, 0], ["P", "2d", "1/3", "2/3", 0.7934], ["O", "2d", "1/3", "2/3", 0.6151], ["O", "6g", 0.0446, 0.3567, 0.855]], "relaxed_in": "r²SCAN", "starting_structure": "a guess, made by putting other elements into another crystal's structure, and relaxing or resizing it with learned potentials"}, "values": {"refractive_index_at_long_wavelengths": 1.57, "electronic_permittivity": 2.48, "refractive_index_at_589_nm": 1.59, "refractive_index_at_589_nm_by_polarisation": {"across c": 1.58, "along c": 1.6}, "birefringence_at_long_wavelengths": 0.016, "birefringence_at_589_nm": 0.018, "abbe_number": 64, "onset_of_direct_absorption_at_1_per_μm_eV": 6.49, "onset_above_band_gap_eV": 0.67, "onset_of_direct_absorption_at_10_per_μm_eV": 6.88, "direct_absorption_at_589_nm_per_μm": 0, "efficiency_of_an_ideal_solar_cell_0.5_μm_thick_by_direct_absorption_percent": 0.0}, "ground_state": {"method": "r²SCAN", "program": "dft", "energy_above_hull_meV_per_atom": 0, "magnetic_order": "none"}, "notes_on_the_results": {"notes": ["Every transition is moved up by 1.14 eV, which makes the least direct gap 5.98 eV, as in HSE06. The band gap in HSE06 is 5.82 eV, and without phonons nothing is absorbed between the two.", "The transition across r²SCAN's least direct gap, at a point near k = (0, 0, 0.07), is weak: its Kane energy 2|p|²/m is 0.02 eV, as a mean over polarisations (0.03 across c and 0.00 along c). That is summed over the 2 transitions within about 0.03 eV of the lowest. The first transition at that point whose mean Kane energy is 1 eV or more lies 1.16 eV higher.", "Direct absorption that is under 1 per μm, but can still matter in a thick piece, begins at the least direct gap of 5.98 eV.", "Some polarisation reaches 1 per μm at 6.37 eV, and at 6.78 eV all of them do, a spread of 0.41 eV. By axis, it is first reached at 6.78 eV across c and 6.37 eV along c.", "Up to 13 eV, the mean ε₂, smoothed by 0.1 eV, has 8 peaks, of which the lowest in energy and the most prominent are 1.1 at 7.0 eV, 1.5 at 7.7 eV, 1.4 at 8.5 eV and 3.3 at 12.7 eV.", "The onsets share the error of HSE06's gap. In our tests on crystals other than halides to which it gave 4 to 6 eV, HSE06 missed 14 measured band gaps by 0.4 eV on average, nearly always too narrow, and 28 edges of absorption by as much, either way."]}, "run_times": {"this_property": ["HSE06 single point with band energies (13 atoms, 36 k-points, bands at 3 k-points): 16 s on 16 vCPUs (Intel Xeon).", "r²SCAN single point with independent-particle optics (13 atoms, 150 k-points, 75-point k-mesh for the optics, 84 bands, k·p interpolation between the k-points): 42 s on 4 vCPUs (Intel Xeon).", "r²SCAN single point with independent-particle optics (13 atoms, 150 k-points, 1 k-point for the optics, 25 empty bands): 20 s on 4 vCPUs (Intel Xeon).", "Together these used 8.4 vCPU-minutes."]}}